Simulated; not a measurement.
{"formula": "TaMnCo4", "space_group": "F-43m", "property": "relaxed structure and formation energy", "method": {"name": "r²SCAN", "program": "dft", "known_error": "On magnetic metals in our tests, it missed measured formation enthalpies by 0.08 eV per atom and volumes by 2% on average. Its competing phases and elements may have used one too. Put on one zero, their energies agreed within 0.13 meV per atom in nine of ten, but about one magnetic run in fifty ended in another state."}, "notes": ["A learned potential took the relaxation's first steps, and DFT finished it. No distortion of lower symmetry was looked for, except any that an order of spins or orbitals brings, so the crystal may be unstable against one.", "The values with spin–orbit coupling rest on a further run, with no atom moved and the spins started along c. All the others leave it out.", "The hull is built from a list of measured and predicted phases of these elements, in the same method. Most of those were relaxed by a learned potential and then loosely by DFT, which in a few left the potential's cell as it was.", "In our tests the cohesive energies of 22 transition metals missed by 0.4 eV per atom on average, and a compound carries its elements' errors in proportion.", "The states at the Fermi level are averaged over about 0.1 eV.", "The formation energy is relative to bcc Ta, antiferromagnetic δ-Mn (lower in r²SCAN than its usual form) and ferromagnetic fcc Co (lower in r²SCAN than its usual form).", "Our list of phases has no other structure of this formula, so none was compared.", "r²SCAN puts the magnetic metals Cr, Fe and Co too low in energy beside many of their compounds, so one that has been made can seem unstable, most of all where that element is among its competing phases. In our tests, the formation energies of CoSb, Co₂P, Zr₂Co, HfCo₂, FeGe, FeSi and Cr₃Si lay about 0.1 to 0.2 eV per atom above measured ones, but those of Pt's alloys with Cr or Fe (CrPt₃, FePt, FePt₃ and Fe₃Pt) lay about as far below.", "r²SCAN can give a metal moments that are too large, or that the real one lacks, and can choose the wrong order."], "structure": {"cell": {"a": 6.657}, "sites": [["Ta", "4a", 0, 0, 0], ["Mn", "4c", 0.25, 0.25, 0.25], ["Co", "16e", 0.6246, 0.6246, 0.6246]], "relaxed_in": "r²SCAN", "before_relaxation": {"source": "a calculated one from the Alexandria database", "space_group": "F-43m", "cell": {"a": 6.658}, "sites": [["Ta", "4a", 0, 0, 0], ["Mn", "4c", 0.25, 0.25, 0.25], ["Co", "16e", 0.6243, 0.6243, 0.6243]]}}, "values": {"formation_energy_eV_per_atom": -0.154, "energy_above_hull_meV_per_atom": 36, "cohesive_energy_eV_per_atom": 5.17, "band_gap_eV": 0.0, "states_at_fermi_level_per_eV_per_atom": 0.85, "unenhanced_sommerfeld_coefficient_mJ_per_K2_per_mol_of_atoms": 2.0, "density_g_per_cm3": 10.62, "volume_Å3_per_atom": 12.29, "magnetic_order": "ferromagnetic", "kind_of_order_is_decided_in_this_method": true, "net_moment_μB_per_formula_unit": 9.29, "formation_energy_with_spin_orbit_eV_per_atom": -0.156, "band_gap_with_spin_orbit_eV": 0.0, "states_at_fermi_level_with_spin_orbit_per_eV_per_atom": 0.86, "dimensions_of_bonding": 3, "is_polar": false, "nearest_neighbours_Å": {"Co–Co": 2.35, "Mn–Co": 2.76, "Ta–Co": 2.76}, "neighbours": {"Ta": "12 Co at 2.76 Å and 4 Mn at 2.88 Å", "Mn": "12 Co at 2.76 Å and 4 Ta at 2.88 Å", "Co": "6 Co (3 at 2.35 and 3 at 2.36 Å), 3 Mn at 2.76 Å and 3 Ta at 2.76 Å [icosahedron]"}, "lowest_mixture_of_other_formulas": [{"formula": "TaMnCo2", "space_group": "Fm-3m", "share_of_atoms": 0.667, "formation_energy_eV_per_atom": -0.286, "structure_is_from": "our own calculations"}, {"formula": "Co", "share_of_atoms": 0.333}], "energy_above_that_mixture_meV_per_atom": 36}, "notes_on_the_results": {"notes": ["The relaxed crystal is itself among the listed phases, one from Alexandria."]}, "run_times": {"relaxation_and_ground_state": ["The learned potential PET-OMat, first guess at the structure, which DFT may not use (6 atoms): 11 s on 4 vCPUs (Intel Xeon).", "r²SCAN single point, 4 runs (6 atoms, spin-polarised): from 9 s (5×5×5 k-mesh) to 5.5 min (9×9×9 k-mesh, light settings) on 4 vCPUs, summing to 11 min.", "r²SCAN single point (12 atoms, 432 k-points, spin-polarised, light settings): 3.9 min on 32 vCPUs (AMD EPYC).", "r²SCAN relaxation (6 atoms, 8×8×8 k-mesh, spin-polarised, 5 steps): 13 s on 4 vCPUs (AMD EPYC).", "r²SCAN relaxation, 2 runs (12 atoms, 256 k-points, spin-polarised): 13 s (7 steps) and 22 s (6 steps) on 16 vCPUs (AMD EPYC).", "r²SCAN single point, 9 runs (spin-polarised): from 7 s (6 atoms, 9×9×9 k-mesh, light settings) to 62 s (12 atoms, 784 k-points) on 4 vCPUs, summing to 3.4 min.", "r²SCAN single point (12 atoms, 432 k-points, spin-polarised, light settings): 7 s on 16 vCPUs (AMD EPYC).", "r²SCAN single point with band energies (6 atoms, 11×11×11 k-mesh, bands at 108 k-points, spin-polarised): 8 s on 16 vCPUs (AMD EPYC).", "r²SCAN single point with density of states (6 atoms, 6×6×6 k-mesh, 12×12×12 k-mesh for the density of states, spin-polarised): 13 s on 4 vCPUs (Intel Xeon 6975P-C).", "r²SCAN+SOC single point with density of states (6 atoms, 6×6×6 k-mesh, 12×12×12 k-mesh for the density of states): 3.7 min on 4 vCPUs (Intel Xeon Platinum 8488C).", "Together these used 3.6 vCPU-hours."]}}